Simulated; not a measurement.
{"formula": "YPdPtSi2", "space_group": "P4/nmm", "property": "surface energy and work function", "of": {"face": "(0 0 1)", "terminations": ["Y, with Pt at 1.22 Å beneath it as cut", "Si, with 2 Pd at 1.32 Å beneath it as cut"]}, "method": {"name": "r²SCAN on a slab", "program": "dft", "known_error": "In our r²SCAN tests, work functions were 0.2 eV too low on average and up to 0.7 (37 faces of 16 crystals), and five elements' mean surface energies within 21% of measurement; compounds' are untested."}, "notes": ["The surface stress is rough: in our test on one face of a metal, it went from 0.8 to 1.9 N/m with the mesh and the thickness.", "The cut breaks 23.0 Y–Pd (3.25 Å), 23.0 Y–Si (3.17 Å) and 5.8 Pt–Si (2.39 Å) bonds per nm², for the two new faces together.", "The slab's two sides differ, so its energy and stress are their means, and any pair of numbers is in the order of the terminations.", "The slab is bare and stoichiometric. A learned potential (PET-OMat) chose its cut and starting positions, from which r²SCAN relaxed it, with its middle held. A reconstruction may have been missed, and no other thickness was tried.", "The values leave out spin–orbit coupling."], "structure": {"origin_choice": 2, "cell": {"a": 4.169, "c": 9.868}, "sites": [["Y", "2c", 0.25, 0.25, 0.2525], ["Pd", "2a", 0.75, 0.25, 0], ["Pt", "2c", 0.25, 0.25, 0.6239], ["Si", "2b", 0.75, 0.25, 0.5], ["Si", "2c", 0.25, 0.25, 0.8666]], "relaxed_in": "r²SCAN", "starting_structure": "a guess, made by putting other elements into another crystal's structure, and relaxing or resizing it with learned potentials", "slab": {"atoms": 20, "thickness_A": 19.7, "surface_cell": {"a": 4.17, "b": 4.17, "gamma": 90.0}}}, "values": {"mean_surface_energy_J_per_m2": 1.75, "work_function_eV": [2.86, 4.6], "mean_tensile_surface_stress_averaged_over_directions_N_per_m": 0.0, "outer_atoms_move_out_from_slab_middle_A": [{"Y": -0.26}, {"Si": -0.23}]}, "ground_state": {"method": "r²SCAN", "program": "dft", "energy_above_hull_meV_per_atom": 0, "magnetic_order": "none"}, "notes_on_the_results": {"notes": ["Another cut of this face gives 1.89 J/m², as the mean of its two sides."]}, "run_times": {"this_property": ["The learned potential PET-OMat, first guess at the structure, which DFT may not use (10 atoms): 10 s on 4 vCPUs (AMD EPYC).", "The learned potential PET-OMat, screening and relaxations of candidate slabs, 3 runs (at most 112 atoms): from 23 s (1 face) to 3.7 min (13 faces) on 16 vCPUs, summing to 4.6 min.", "r²SCAN relaxation in a fixed cell, 4 runs (cell with vacuum): from 17 s (20 atoms, 81 k-points, 4 steps) to 73 s (50 atoms, 28 k-points, 6 steps) on 16 vCPUs, summing to 2.5 min.", "r²SCAN single point, 7 runs: from 7 s (10 atoms, 1,183 k-points) to 54 s (50 atoms, 50 k-points, cell with vacuum) on 16 vCPUs (AMD EPYC), summing to 2.7 min.", "Together these used 2.6 vCPU-hours.", "These runs were for 4 cuts of its faces together."]}}